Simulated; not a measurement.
{"series": "one dangling bond's passivants (at H169, a dangling bond on C, backed by three Si) in a stack of Al₂O₃ on 4H-SiC(0001), by the passivant", "what_changes": "the passivant", "about": "These values are gathered from the members' own records, and the series may have further members that aren't given here. A pair of members is compared in the methods that have both. The methods disagree on it if two put it in opposite orders, each by more than any stated margin, and it's otherwise too close to tell if one is within that margin. Signs are counted likewise. A percentage is null where the mean size is within the margin. Agreement between methods doesn't show that they're right.", "quantities": [{"quantity": "the level 0/−1 with the passivant, in eV over the valence edge of 4H-SiC", "methods_and_checks": ["Plane-wave PAW DFT, with waves that fade out about a cutoff of 510 eV and end at 561, the one k-point (¼, ¼, ¼) and 0.01 eV of Gaussian smearing. The meta-GGA r²SCAN and the screened hybrid HSE06 each relaxed all the atoms, at a fixed lattice. The learned potential PET-MAD proposed the forms. Each defect is in its lowest held charge, and a group such as OH is whole unless a note says otherwise. A layer's band edges are calculated apart, in the same functional on a k-mesh, and lined up by the potential at its inner atoms. They are the bulk material's, and lack a thin layer's confinement, though a monolayer's are those of the lone sheet. A crystal's have r²SCAN's shift from spin–orbit coupling, which nothing else has, and a glass's lie in the tails of its bands. Against 10 measured activation energies of H₂'s reaction with dangling bonds and of the H's loss, with zero-point terms, HSE06 was 0.35 eV off on average (16% of their size). That missed our marks, but beat predicting no change between like cases. The others' mean misses were: HISS 0.36 eV (17%), r²SCAN 0.39 eV (18%). At the Si and Ge of a channel, its barriers counted from H₂ in the gas were on average 0.33 eV too low (21%), and its energies to free an H atom 0.48 eV too high (18%). Some of the measured barriers count from H₂ dissolved in the oxide, which could move that first error by 0.1 eV (6%) either way. Those are all in Si, SiGe, SiC or SiO₂, and no other material's, passivant's or step's energy was checked. r²SCAN's anharmonic X–H stretches were on average 2.6% from 12 measured ones, some of them on free surfaces. That failed our check, as it did no better between like cases than predicting no change. Against 10 measured levels of dangling bonds at Si and SiC under SiO₂, HSE06 was 0.58 eV off on average (28% of the gap). That failed our check, as it did no better between like cases than predicting no change. On Si its +1/0 levels were on average 0.31 eV too low (28%), and its 0/−1 levels 0.13 eV too high (12%). On SiC those of a C adatom over a second-layer C, which may not be the measured centre, were 2.01 eV too high (62%). On the hollow site, which was tried afterwards, its +1/0 level was 0.43 eV too low (13%), and its 0/−1 level 0.92 eV too high (28%). Against 46 measured levels of main-group defects in bulk crystals, placed in the middle of such stacks' channels, HSE06 gave a value for 43, and was 0.13 eV off on average (7% of the gap). That missed our marks, but beat predicting no change between like cases. Against 24 measured levels of transition metals placed likewise, HSE06 was 0.18 eV off on average (13% of the gap). That passed our check. Against 9 measured levels in insulators, which are less surely assigned, HSE06 gave a value for 7, and was 0.54 eV off on average (8% of the insulator's calculated gap), mostly too low. That missed our marks, but beat predicting no change between like cases. Against 36 measured valence offsets at insulators, HSE06 was 0.73 eV off on average (36% of their size), mostly too low. That missed our marks, but beat predicting no change between like cases. HSE06's isotropic hyperfine couplings were a median of 22% from 9 measured ones. That missed our marks, but beat predicting no change between like cases. For Al₂O₃ on 4H-SiC(0001), the HSE06 barrier for holes from 4H-SiC into amorphous Al₂O₃, at its (0001) face, is 0.25 eV (14%) under one laboratory's measurement. For Al₂O₃ on 4H-SiC(0001), the HSE06 barrier for electrons from 4H-SiC into amorphous Al₂O₃, at its (0001) face, is 0.89 eV (57%) under one laboratory's measurement. On Al₂O₃ on 4H-SiC(0001): The disorder of so small a cell leaves a built-in field of about 0.9 V/nm in the film, in HSE06, which shifts its levels with depth."], "members": [{"member": "F", "note": "The stack was built round an H atom at this site, so a larger passivant may have less room than one that was there as the insulator grew. In HSE06's charge −1 the passivant has left the defect's own atoms, and bonds to Al188 and Al245. With the passivant: In HSE06's charge −1 every held start rebonded, so that the defect left the site at which it was made, or spread into the glass. A level to a charge that stayed includes that rearrangement, which needn't be undone when the carrier returns. With the passivant: In HSE06's charge −2 one of the interface's own C–O bonds has broken (C2–O167), which takes up to two electrons. A level that breaks it may be the stack's own, and not the defect's. ", "HSE06": 0.95, "HISS": 1.1, "TASK": 0.3, "r²SCAN": 0.32}, {"member": "OH", "note": "In HSE06 these two charges are never the lowest together. The stack was built round an H atom at this site, so a larger passivant may have less room than one that was there as the insulator grew. With the passivant: In HSE06 these atoms have left their sites in the clean stack, by up to 1.5 Å: in charge −1 and −2, O283. The energies and levels of such a charge include that rearrangement. With the passivant: In charge −1 the atoms ended in different forms in HSE06 and r²SCAN, so part of their difference is one of structure. With the passivant: In HSE06's charge −1 and −2 one of the interface's own C–O bonds has broken (C2–O167), which takes up to two electrons. A level that breaks it may be the stack's own, and not the defect's. "}]}, {"quantity": "the energy that passivation takes up, in eV, with atoms exchanged with their elements and the Fermi level at mid-gap in 4H-SiC", "methods_and_checks": ["Plane-wave PAW DFT, with waves that fade out about a cutoff of 510 eV and end at 561, the one k-point (¼, ¼, ¼) and 0.01 eV of Gaussian smearing. The meta-GGA r²SCAN and the screened hybrid HSE06 each relaxed all the atoms, at a fixed lattice. The learned potential PET-MAD proposed the forms. Each defect is in its lowest held charge, and a group such as OH is whole unless a note says otherwise. A layer's band edges are calculated apart, in the same functional on a k-mesh, and lined up by the potential at its inner atoms. They are the bulk material's, and lack a thin layer's confinement, though a monolayer's are those of the lone sheet. A crystal's have r²SCAN's shift from spin–orbit coupling, which nothing else has, and a glass's lie in the tails of its bands. Against 10 measured activation energies of H₂'s reaction with dangling bonds and of the H's loss, with zero-point terms, HSE06 was 0.35 eV off on average (16% of their size). That missed our marks, but beat predicting no change between like cases. The others' mean misses were: HISS 0.36 eV (17%), r²SCAN 0.39 eV (18%). At the Si and Ge of a channel, its barriers counted from H₂ in the gas were on average 0.33 eV too low (21%), and its energies to free an H atom 0.48 eV too high (18%). Some of the measured barriers count from H₂ dissolved in the oxide, which could move that first error by 0.1 eV (6%) either way. Those are all in Si, SiGe, SiC or SiO₂, and no other material's, passivant's or step's energy was checked. r²SCAN's anharmonic X–H stretches were on average 2.6% from 12 measured ones, some of them on free surfaces. That failed our check, as it did no better between like cases than predicting no change. Against 10 measured levels of dangling bonds at Si and SiC under SiO₂, HSE06 was 0.58 eV off on average (28% of the gap). That failed our check, as it did no better between like cases than predicting no change. On Si its +1/0 levels were on average 0.31 eV too low (28%), and its 0/−1 levels 0.13 eV too high (12%). On SiC those of a C adatom over a second-layer C, which may not be the measured centre, were 2.01 eV too high (62%). On the hollow site, which was tried afterwards, its +1/0 level was 0.43 eV too low (13%), and its 0/−1 level 0.92 eV too high (28%). Against 46 measured levels of main-group defects in bulk crystals, placed in the middle of such stacks' channels, HSE06 gave a value for 43, and was 0.13 eV off on average (7% of the gap). That missed our marks, but beat predicting no change between like cases. Against 24 measured levels of transition metals placed likewise, HSE06 was 0.18 eV off on average (13% of the gap). That passed our check. Against 9 measured levels in insulators, which are less surely assigned, HSE06 gave a value for 7, and was 0.54 eV off on average (8% of the insulator's calculated gap), mostly too low. That missed our marks, but beat predicting no change between like cases. Against 36 measured valence offsets at insulators, HSE06 was 0.73 eV off on average (36% of their size), mostly too low. That missed our marks, but beat predicting no change between like cases. HSE06's isotropic hyperfine couplings were a median of 22% from 9 measured ones. That missed our marks, but beat predicting no change between like cases. For Al₂O₃ on 4H-SiC(0001), the HSE06 barrier for holes from 4H-SiC into amorphous Al₂O₃, at its (0001) face, is 0.25 eV (14%) under one laboratory's measurement. For Al₂O₃ on 4H-SiC(0001), the HSE06 barrier for electrons from 4H-SiC into amorphous Al₂O₃, at its (0001) face, is 0.89 eV (57%) under one laboratory's measurement. On Al₂O₃ on 4H-SiC(0001): The disorder of so small a cell leaves a built-in field of about 0.9 V/nm in the film, in HSE06, which shifts its levels with depth."], "members": [{"member": "H", "note": "At mid-gap HSE06 has the charge −1 when bare, and 0 with the passivant. With the passivant: In r²SCAN charge 0 lies 0.38 eV lower, by its relaxation alone, once the clean stack itself has rebonded, which isn't counted here.", "HSE06": -1.83, "HISS": -2.02, "r²SCAN": -1.6}, {"member": "N in place of the C", "note": "At mid-gap HSE06 has the charge −1 when bare, and 0 with the passivant.", "HSE06": -3.07, "HISS": -3.3, "r²SCAN": -2.97}], "agreement": {"margin": 0.05, "all methods": {"on_each_member's_sign": {"agree": 2, "disagree": 0}, "on_each_pair's_order": {"agree": 1, "disagree": 0}}, "HISS against HSE06": {"on_each_member's_sign": {"agree": 2, "disagree": 0}, "on_each_pair's_order": {"agree": 1, "disagree": 0}, "mean_difference": -0.21, "mean_absolute_difference_as_percent_of_the_mean_size": 8.6, "mean_absolute_difference_in_changes_between_members_as_percent_of_their_mean_size": 3.2}, "r²SCAN against HSE06": {"on_each_member's_sign": {"agree": 2, "disagree": 0}, "on_each_pair's_order": {"agree": 1, "disagree": 0}, "mean_difference": 0.165, "mean_absolute_difference_as_percent_of_the_mean_size": 6.7, "mean_absolute_difference_in_changes_between_members_as_percent_of_their_mean_size": 10.5}}}]}